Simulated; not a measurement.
{"formula": "Cu2CdSnTe4", "space_group": "I-42m", "property": "point defect", "of": {"defect": "Li on Cd's site"}, "method": {"name": "HSE06 supercell at one k-point, with the atoms held where r²SCAN+rVV10 left them after a search in PBEsol, and corrected for its size", "program": "VASP 6.6.1, with our DFT code for the band gap and the permittivities, and pydefect 0.10.1 for the correction", "known_error": "Only two deep acceptors' levels were checked, which were 0.06 and 0.13 eV deeper than measured."}, "notes": ["Only the nearest neighbours are listed, so longer bonds may be left out.", "A shallow level's depth isn't the hybrid's own, since the model takes its mass and permittivity from the study in r²SCAN.", "The remaining notes are on the crystal's structure and ground state.", "r²SCAN+rVV10 puts Cu's and Ag's filled d levels too high, so such a compound's gap is typically 0.6 to 1.1 eV too narrow, and can close.", "With spin–orbit coupling a gap in r²SCAN+rVV10 is usually too narrow, so it needn't be nearer the real one than the gap without."], "caution": "Some of these results are doubtful; see the notes after them.", "structure": {"cell": {"a": 6.218, "c": 12.299}, "sites": [["Cu", "4d", 0, 0.5, 0.25], ["Cd", "2a", 0, 0, 0], ["Sn", "2b", 0, 0, 0.5], ["Te", "8i", 0.2479, 0.2479, 0.358]], "relaxed_in": "r²SCAN+rVV10", "starting_structure": "a calculated one from the Materials Project"}, "values": {"host_band_gap_eV": 0.71, "stable_charges": [0, -1], "transition_levels": [{"charges": "0/-1", "above_valence_band_eV": 0.04, "below_conduction_band_eV": 0.67, "kind": "shallow acceptor"}]}, "ground_state": {"method": "r²SCAN+rVV10", "program": "our DFT code", "energy_above_hull_meV_per_atom": 12, "magnetic_order": "none"}, "notes_on_the_results": {"notes": ["Charges from +1 to −1 were calculated, in a supercell of 48 atoms whose images lie 11.6 Å apart. There, at one mean-value k-point, away from Γ, VASP relaxed six defect structures with PBEsol, and then, with r²SCAN+rVV10, the best at each charge that the defect held. A relaxation stops, often at its first step in the second functional, once it is predicted to gain under 4 meV more in the first or 8 meV in the second, and that gain is counted. One that runs out of steps may have up to 50 meV left. The size correction (after Kumagai and Oba) uses a static permittivity of 12.9 to 13.7 by axis, from our DFT code's perturbation theory with r²SCAN. That functional gives this crystal a direct gap of only 0.21 eV, so the permittivity is a rough one, from a coarse k-mesh that avoids the points of high symmetry.", "VASP then ran HSE06 on two of the defect's structures and on the perfect cell, with the atoms held. Those are the states that were stable in r²SCAN or might become so, and the hybrid hasn't tested any other charge. The valence-band top is the perfect cell's highest level, moved by r²SCAN's step from its k-point to the true top, and the gap of 0.7 eV is HSE06's by our DFT code. Spin–orbit coupling is left out, and may narrow that gap by up to a few tenths of an eV.", "As the Fermi level rises through the gap, the defect's charge goes from 0 to −1. (0/−1) is shallow: no deeper state of its hole was found, and a hydrogen-like model with a calculated band mass of 0.45 free-electron masses binds it by roughly 0.036 eV. No positive state was found to be stable in the gap.", "Counting from the valence-band top, the study from r²SCAN+rVV10's energies, in the same gap, has (0/−1) shallow, about 0.036 eV from the valence-band top by a hydrogen-like model.", "At a charge of −1, it has 4 Te at 2.75 Å, where Cd had 4 Te at 2.82 Å.", "In HSE06 some of the charge is in a band at a charge of 0, so that state is left out.", "These further numbers aren't settled. A state at a charge of 0 isn't counted, since some of the charge is in a band. If it is counted, then by HSE06's own states, at 0 and −1, (0/−1) lies 0.09 eV above the valence-band top. The energy of so spread a hole depends on the cell. At its one k-point, the perfect crystal's highest filled level lies 0.13 eV below the valence-band top, and the hole gains up to 0.09 eV by exchange with itself."]}, "run_times": {"this_property": ["Our DFT code, r²SCAN single point, 2 runs (8 atoms): 9 s (36 k-points) and 13 s (144 k-points) on 4 vCPUs (AMD EPYC).", "Our DFT code, r²SCAN single point with band energies, 4 runs (8 atoms): from 9 s (5×5×5 k-mesh, bands at 3 k-points) to 23 s (5×5×5 k-mesh, bands at 61 k-points) on 4 vCPUs (AMD EPYC), summing to 54 s.", "Our DFT code, HSE06 single point with band energies, 2 runs (8 atoms, 75 k-points): 79 s (bands at 2 k-points) and 1.8 min (bands at 3 k-points) on 16 vCPUs (AMD EPYC).", "Our DFT code, HSE06 single point (8 atoms, 75 k-points): 40 s on 16 vCPUs (AMD EPYC).", "Our DFT code, r²SCAN DFPT permittivity and Born charges with their ground state (8 atoms, 32 k-points): 8.8 min on 4 vCPUs (AMD EPYC).", "Our DFT code, r²SCAN DFPT Γ-point phonons with their ground state (8 atoms, 32 k-points): 29 min on 4 vCPUs (AMD EPYC).", "pydefect, finite-size charge corrections, 6 runs: 2 to 3 s each on 4 vCPUs (AMD EPYC), summing to 16 s.", "Its runs, timed or not, include those on the perfect crystal, and the semilocal search for the defect's structures."]}}